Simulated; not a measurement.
{"formula": "Rh2PdPt", "space_group": "P4mm", "property": "magnetic ground state among collinear orders", "method": {"name": "r²SCAN", "program": "dft", "known_error": "On metals with no moment on V to Ni or in an f shell in our tests, it told rightly whether a magnet has a net moment or is an antiferromagnet in 4 of 7, gave moments to 7 of 18 that have no magnetic order, and made weak magnets' moments several times too large. Its competing phases and elements may have used any of our builds. Put on one zero, their energies agreed within 0.13 meV per atom in nine of ten, but about one magnetic run in fifty ended in another state."}, "notes": ["The values leave out spin–orbit coupling."], "caution": "Some of these results are doubtful; see the notes after them.", "values": {"magnetic_order": "none", "kind_of_order_is_decided_in_this_method": false, "net_moment_μB_per_formula_unit": 0.0, "list_of_orders": [{"order": "parallel spins (0.2 μB on Rh)", "energy_meV_per_magnetic_atom": -0.7}, {"order": "no moments", "energy_meV_per_magnetic_atom": 0}]}, "structure": {"cell": {"a": 2.728, "c": 7.745}, "sites": [["Rh", "1a", 0, 0, 0], ["Rh", "1b", 0.5, 0.5, 0.2314], ["Pd", "1a", 0, 0, 0.484], ["Pt", "1b", 0.5, 0.5, 0.7485]], "relaxed_in": "r²SCAN", "starting_structure": "a calculated one from the Alexandria database"}, "ground_state": {"method": "r²SCAN", "program": "dft", "energy_above_hull_meV_per_atom": 25}, "notes_on_the_results": {"notes": ["By their coarse meshes of k-points, the list's energies can be several meV off.", "No state is clearly lower than this one, of those found from 13 collinear starts. The list's distances and energies, per Rh or Pd atom, are from rougher runs with fewer k-points, on the structure relaxed from parallel spins. With the two compared states relaxed and with the full k-points, this state lies 0.1 meV per Rh or Pd atom above parallel spins. That is so slight that the simpler state is shown by convention."]}}